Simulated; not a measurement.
{"material": "amorphous SiO₂/largely crystalline HfO₂ with an oxide layer of Te, at 10.9×10¹⁴ cations/cm²", "family": "thinner and thicker dipole layers between amorphous silica and largely crystalline hafnia", "design": {"dopant": "Te", "codopant": null, "share": 50, "cations": 12}, "added_cations_1e14_per_cm2": {"Te": 10.88}, "method": "Learned potentials made this structure. NEP89 quenched the two films, and PET-MAD relaxed them, and then, with every mass set to 25 u, melted the middle of the stack at 5000 K, held it at 3200 K for 4.5 ps, cooled it to 1400 K in 9 ps and then to 100 K, and relaxed it. r²SCAN at 500 eV (PAW, Γ point, dipole correction) then relaxed it for up to 12 steps, towards 0.12 eV/Å. Atoms tagged 0 stayed where the potentials put them, and those tagged 2 moved as one body. The undoped stacks' and crystalline oxides' values were calculated beforehand in the DFT code, with the same PAW files. A threshold shift is the vacuum step of a blank, which is the same stack with a layer of HfO₂, less this stack's. The blank's layer has as many cations as this one. What HSE06 adds to the blank is taken from a blank with eight. No cell was tested for whether bonds still join the silica to the hafnia.", "check_against_measurements": "At this dose the method failed its check. With La, Al and Y, mean shifts from the blank were 0.37 V off, where predicting no shift gives 0.29, though the three came out in the measured order. From the stack with no layer, which wasn't the check's zero, they were 0.20 V off. The measured values were interpolated or scaled from other doses, and the other elements and quantities are unchecked at this one. No measured shift was compared for Te.", "limits": "There is no silicon channel, gate metal or fixed charge, and the layer was put at the interface by hand. The potentials have no explicit long-range electrostatics. PET-MAD's energies favour large dipoles more than r²SCAN's do, so it probably exaggerates differences between layers. The slab's free faces can set its gap. The melt's height is fixed by an assumed volume for each oxide, which the added thickness mostly repeats.", "note": "This is one small glass. Its step scatters from glass to glass by 0.6 to 1.2 V, depending on the layer, so only the mean of many is a prediction. A state's shares are as the DFT code divides it among the atoms, and another division would give other shares.", "zero_of_the_shifts": "The blank only adds HfO₂ to HfO₂, which should shift nothing, yet its vacuum step lies 0.41 ± 0.05 V from that of the stack with no layer, for an unknown cause. So the zero of these shifts is unsure by about that much, and those from the blank were mostly more negative than the measured ones.", "threshold_shift_of_all_cells_V": {"mean": -0.941, "standard_error": 0.08, "cells": 128, "mean_from_the_stack_with_no_layer": -0.531}, "r2SCAN": {"vacuum_step_hafnia_less_silica_eV": -0.711, "slab_gap_eV": 2.899, "highest_filled_state_shares": {"O": 0.78, "Si": 0.0, "Hf": 0.03, "Te": 0.19}, "lowest_empty_state_shares": {"O": 0.43, "Si": 0.03, "Hf": 0.01, "Te": 0.53}, "threshold_shift_V": -0.962, "largest_force_left_eV_per_angstrom": 0.81, "dopants": {"Te": {"effective_coordination_number": 3.33, "oxygen_bond_angstrom": 1.937, "share_of_its_oxygens_on_Si": 0.31, "share_of_its_oxygens_on_Hf": 0.44}}, "Si_O_Si_bridges": 42, "oxygens_on_one_Si": 12, "O_O_bonds": 0}, "structure_from_the_learned_potentials": {"cell_angstrom": [10.5, 10.5, 32.0], "elements": "O O O O O Si Si O Si Si Si Si O O O O O O Si O O O Si O Si Si O Si Si O O O O O O Si O O O O Si O O O O Si Si Si O O O Si Si Si O O O O O O O Si O O O Si O O Si Si O O Hf O O O Hf Hf O O O O Hf O O Hf O O Hf O Hf O O O Hf O O O O O Hf Hf O O O O O O O Hf O O O O O O O Hf Hf Hf Hf O O O O O Hf O O Hf Hf O O Hf Hf O O Hf Hf O Hf Hf O O O Te Te O O Te O O O O Te O O O Te O Te Te Te Te O Te O O O O O O Te O O O O O Te O", "tags": "000111011101001011000011101100111010001100010100101011000010011110001111122112112121112111222211122221122222211211121122211122222212112112111221111111111111111111111111111111111111", "positions_angstrom": [[0.65, 7.372, 8.732], [7.923, 1.244, 8.961], [8.606, 9.774, 5.948], [2.435, 5.552, 16.488], [7.422, 10.422, 11.915], [7.84, 6.614, 10.108], [7.054, 9.508, 6.39], [6.479, 6.544, 10.976], [8.34, 2.811, 9.28], [5.419, 5.689, 11.863], [3.577, 5.791, 7.323], [4.438, 10.339, 14.213], [9.646, 9.429, 8.255], [1.666, 3.479, 5.396], [8.61, 8.02, 10.123], [0.365, 2.667, 7.494], [0.38, 9.189, 14.763], [2.768, 7.509, 10.538], [6.63, 6.561, 7.126], [2.725, 1.775, 7.017], [2.504, 6.864, 6.724], [7.392, 6.573, 8.57], [1.043, 2.919, 12.824], [1.752, 2.214, 11.477], [6.864, 3.049, 11.852], [6.426, 0.661, 8.698], [5.581, 0.334, 10.052], [10.265, 4.56, 10.801], [10.016, 9.482, 6.687], [9.395, 3.806, 5.623], [9.795, 3.262, 9.91], [9.0, 5.582, 10.649], [4.34, 1.448, 14.572], [0.58, 0.2, 6.504], [5.714, 1.955, 12.058], [1.262, 1.297, 7.507], [8.175, 3.65, 7.936], [7.003, 2.709, 5.697], [7.172, 3.332, 10.288], [1.666, 7.833, 12.819], [0.353, 3.848, 6.347], [1.536, 0.612, 8.936], [5.041, 6.431, 7.414], [2.235, 10.137, 11.277], [3.737, 4.37, 6.577], [1.768, 9.549, 15.602], [5.783, 1.675, 6.006], [3.136, 2.977, 6.012], [7.723, 0.984, 14.824], [4.432, 2.27, 5.279], [4.849, 10.128, 12.656], [7.929, 3.869, 6.35], [2.711, 5.885, 10.285], [1.284, 0.844, 10.637], [6.676, 9.743, 7.963], [6.801, 7.912, 6.221], [5.627, 1.62, 7.64], [6.175, 0.134, 5.564], [7.007, 6.325, 15.043], [0.434, 5.36, 6.964], [0.163, 8.031, 6.271], [10.028, 8.379, 9.428], [0.328, 8.666, 10.79], [4.023, 5.312, 11.097], [3.021, 9.64, 14.562], [0.928, 6.899, 7.177], [2.892, 5.455, 8.754], [7.207, 5.324, 6.239], [5.903, 0.395, 11.651], [1.836, 8.558, 11.342], [7.396, 10.04, 17.308], [0.005, 4.079, 12.328], [3.23, 2.597, 21.449], [1.605, 0.075, 24.708], [10.349, 8.18, 26.718], [3.518, 9.294, 22.574], [5.316, 7.111, 19.095], [3.352, 1.492, 25.192], [3.221, 7.012, 19.003], [4.13, 0.585, 17.877], [6.853, 0.122, 26.663], [10.457, 9.229, 22.619], [10.35, 6.74, 25.195], [5.843, 5.109, 18.689], [3.03, 2.929, 16.528], [3.296, 7.74, 21.254], [5.1, 7.855, 24.905], [1.568, 0.513, 16.273], [1.662, 10.382, 22.422], [7.389, 7.495, 18.914], [5.101, 9.328, 26.293], [8.612, 5.327, 24.709], [3.351, 0.123, 26.664], [8.598, 7.853, 24.907], [8.836, 9.106, 18.655], [10.489, 7.884, 19.085], [4.763, 8.947, 19.869], [6.847, 8.181, 26.721], [5.101, 2.606, 24.901], [6.853, 5.371, 26.664], [5.101, 4.078, 26.292], [8.6, 5.698, 22.58], [6.727, 6.299, 23.122], [10.354, 5.372, 26.668], [3.351, 5.373, 26.666], [3.352, 8.183, 26.719], [8.612, 0.075, 24.709], [1.604, 5.325, 24.709], [10.353, 0.121, 26.666], [0.06, 7.691, 21.189], [10.114, 1.286, 23.052], [8.602, 2.604, 24.906], [1.765, 3.842, 20.937], [5.772, 7.122, 17.044], [8.605, 7.672, 21.843], [1.601, 7.853, 24.908], [1.704, 8.972, 20.885], [1.496, 4.983, 22.569], [3.35, 6.743, 25.194], [6.849, 6.742, 25.195], [1.602, 9.328, 26.294], [10.052, 3.968, 22.739], [4.946, 3.788, 21.025], [3.424, 6.551, 23.008], [5.106, 0.079, 24.708], [10.353, 2.931, 26.716], [8.602, 9.327, 26.294], [6.85, 2.932, 26.717], [1.604, 2.604, 24.904], [1.604, 4.077, 26.293], [8.417, 9.634, 22.465], [3.354, 2.931, 26.718], [10.062, 0.055, 18.048], [1.568, 6.916, 17.964], [6.85, 1.494, 25.193], [10.49, 6.476, 23.078], [0.799, 2.567, 17.991], [8.605, 4.077, 26.293], [5.132, 0.002, 22.628], [7.475, 3.936, 22.524], [5.014, 5.242, 22.594], [10.353, 1.49, 25.192], [5.102, 5.328, 24.707], [8.591, 9.933, 20.479], [8.432, 3.999, 18.549], [7.47, 9.759, 15.443], [1.292, 0.784, 18.195], [6.252, 4.417, 12.431], [1.802, 1.195, 20.997], [1.535, 4.034, 15.861], [7.172, 1.214, 22.914], [0.421, 5.226, 18.224], [3.3, 3.993, 22.953], [1.215, 5.287, 10.564], [7.667, 6.446, 17.133], [5.142, 4.24, 15.2], [10.178, 0.737, 11.022], [5.53, 9.632, 15.207], [6.571, 3.726, 19.736], [2.049, 3.63, 13.952], [9.119, 0.783, 12.759], [5.439, 0.276, 19.145], [5.114, 6.232, 15.085], [10.493, 7.579, 13.762], [5.838, 2.394, 18.646], [10.104, 4.08, 19.481], [1.683, 6.458, 21.157], [8.267, 2.503, 12.512], [8.864, 7.846, 16.778], [0.408, 6.236, 14.898], [0.159, 1.807, 13.593], [4.992, 6.545, 13.173], [8.793, 2.494, 22.229], [1.931, 8.425, 16.737], [6.487, 9.158, 22.568], [9.517, 5.592, 20.639], [3.374, 1.312, 23.079], [4.728, 1.014, 20.824], [4.82, 2.524, 16.084], [5.008, 6.52, 20.99]]}, "structure_after_r2SCAN": {"cell_angstrom": [10.5, 10.5, 32.0], "elements": "O O O O O Si Si O Si Si Si Si O O O O O O Si O O O Si O Si Si O Si Si O O O O O O Si O O O O Si O O O O Si Si Si O O O Si Si Si O O O O O O O Si O O O Si O O Si Si O O Hf O O O Hf Hf O O O O Hf O O Hf O O Hf O Hf O O O Hf O O O O O Hf Hf O O O O O O O Hf O O O O O O O Hf Hf Hf Hf O O O O O Hf O O Hf Hf O O Hf Hf O O Hf Hf O Hf Hf O O O Te Te O O Te O O O O Te O O O Te O Te Te Te Te O Te O O O O O O Te O O O O O Te O", "tags": "000111011101001011000011101100111010001100010100101011000010011110001111122112112121112111222211122221122222211211121122211122222212112112111221111111111111111111111111111111111111", "positions_angstrom": [[0.65, 7.372, 8.732], [7.923, 1.244, 8.961], [8.606, 9.774, 5.948], [2.617, 5.195, 16.274], [7.562, 10.469, 11.756], [7.825, 6.607, 10.116], [7.054, 9.508, 6.39], [6.456, 6.576, 10.97], [8.318, 2.812, 9.279], [5.399, 5.708, 11.849], [3.577, 5.791, 7.323], [4.588, 9.991, 14.065], [9.646, 9.429, 8.255], [1.666, 3.479, 5.396], [8.612, 8.001, 10.124], [0.365, 2.667, 7.494], [0.481, 9.21, 14.66], [2.721, 7.522, 10.534], [6.63, 6.561, 7.126], [2.725, 1.775, 7.017], [2.504, 6.864, 6.724], [7.392, 6.573, 8.57], [1.172, 2.889, 12.732], [1.818, 2.203, 11.349], [6.851, 3.03, 11.836], [6.426, 0.661, 8.698], [5.575, 0.342, 10.028], [10.252, 4.559, 10.803], [10.016, 9.482, 6.687], [9.395, 3.806, 5.623], [9.765, 3.262, 9.917], [8.959, 5.558, 10.685], [4.412, 1.058, 14.474], [0.58, 0.2, 6.504], [5.77, 1.876, 12.093], [1.262, 1.297, 7.507], [8.175, 3.65, 7.936], [7.003, 2.709, 5.697], [7.12, 3.298, 10.259], [1.504, 7.674, 12.764], [0.353, 3.848, 6.347], [1.536, 0.612, 8.936], [5.041, 6.431, 7.414], [2.214, 10.098, 11.335], [3.737, 4.37, 6.577], [1.959, 9.383, 15.41], [5.783, 1.675, 6.006], [3.136, 2.977, 6.012], [7.138, 1.116, 14.889], [4.432, 2.27, 5.279], [5.038, 9.892, 12.505], [7.929, 3.869, 6.35], [2.68, 5.902, 10.278], [1.338, 0.807, 10.61], [6.676, 9.743, 7.963], [6.801, 7.912, 6.221], [5.627, 1.62, 7.64], [6.175, 0.134, 5.564], [7.207, 5.812, 14.848], [0.434, 5.36, 6.964], [0.163, 8.031, 6.271], [10.018, 8.372, 9.419], [0.303, 8.735, 10.758], [3.987, 5.353, 11.108], [3.178, 9.265, 14.329], [0.928, 6.899, 7.177], [2.892, 5.455, 8.754], [7.207, 5.324, 6.239], [5.998, 0.346, 11.599], [1.767, 8.517, 11.381], [7.563, 9.928, 17.124], [0.107, 4.055, 12.302], [3.374, 2.129, 21.126], [1.689, -0.493, 24.337], [10.433, 7.612, 26.347], [3.474, 8.69, 22.235], [5.419, 6.826, 18.788], [3.436, 0.924, 24.821], [3.306, 6.758, 18.638], [4.429, 0.17, 17.727], [6.938, -0.446, 26.292], [10.538, 8.635, 22.366], [10.434, 6.172, 24.824], [5.97, 4.823, 18.269], [3.478, 2.766, 16.303], [3.214, 7.215, 20.836], [5.185, 7.287, 24.534], [1.92, 0.347, 16.083], [1.635, 9.92, 22.056], [7.492, 7.314, 18.554], [5.186, 8.76, 25.922], [8.697, 4.758, 24.338], [3.436, -0.446, 26.293], [8.682, 7.284, 24.536], [9.058, 8.858, 18.334], [10.526, 7.476, 18.632], [5.006, 8.63, 19.676], [6.932, 7.613, 26.35], [5.185, 2.038, 24.53], [6.937, 4.803, 26.293], [5.186, 3.51, 25.921], [8.709, 5.109, 22.216], [6.805, 5.638, 22.732], [10.438, 4.803, 26.297], [3.436, 4.805, 26.295], [3.436, 7.614, 26.348], [8.697, -0.493, 24.338], [1.688, 4.757, 24.338], [10.438, -0.448, 26.295], [0.01, 7.229, 20.791], [10.357, 0.738, 22.681], [8.686, 2.035, 24.535], [1.979, 3.412, 20.562], [5.924, 6.872, 16.685], [8.627, 7.115, 21.565], [1.685, 7.285, 24.537], [1.679, 8.531, 20.504], [1.602, 4.495, 22.193], [3.434, 6.174, 24.822], [6.933, 6.174, 24.824], [1.686, 8.76, 25.923], [10.239, 3.415, 22.307], [5.063, 3.381, 20.683], [3.384, 5.988, 22.598], [5.19, -0.489, 24.337], [10.438, 2.363, 26.345], [8.686, 8.758, 25.923], [6.934, 2.364, 26.346], [1.689, 2.035, 24.533], [1.688, 3.509, 25.922], [8.514, 9.089, 22.26], [3.438, 2.363, 26.347], [10.355, -0.191, 17.857], [1.661, 6.578, 17.52], [6.935, 0.925, 24.822], [10.564, 5.929, 22.704], [1.222, 2.224, 17.814], [8.689, 3.509, 25.922], [5.058, -0.695, 22.24], [7.745, 3.26, 22.045], [5.03, 4.788, 22.208], [10.437, 0.922, 24.821], [5.187, 4.76, 24.336], [8.922, 9.343, 20.237], [8.534, 3.53, 18.203], [7.559, 9.82, 15.268], [1.627, 0.435, 18.04], [6.215, 4.404, 12.346], [1.906, 0.74, 20.604], [1.849, 3.554, 15.802], [7.587, 0.643, 22.382], [0.489, 4.868, 17.844], [3.401, 3.438, 22.657], [1.18, 5.299, 10.504], [7.819, 6.256, 16.824], [5.702, 3.607, 14.858], [10.199, 0.755, 10.958], [5.726, 9.26, 15.003], [6.744, 3.536, 19.408], [2.242, 3.488, 13.812], [9.193, 0.853, 12.628], [5.728, -0.057, 18.986], [5.336, 5.583, 14.979], [10.448, 7.508, 13.939], [6.143, 2.035, 18.507], [10.216, 3.714, 19.093], [1.638, 5.981, 20.712], [8.31, 2.553, 12.447], [8.809, 7.75, 16.273], [0.582, 6.327, 15.145], [0.27, 1.754, 13.46], [5.056, 6.476, 13.24], [9.046, 1.884, 21.719], [2.088, 8.244, 16.526], [6.586, 8.658, 22.392], [9.544, 5.167, 20.228], [3.428, 0.731, 22.716], [4.888, 0.606, 20.602], [5.245, 2.04, 15.87], [5.024, 6.116, 20.617]]}, "run_times": ["melt and quench of 2 cells with the learned potential PET-MAD, 64 runs (180 atoms): 2,871 to 10,060 s each on 4 vCPUs (AMD EPYC, Intel Xeon).", "r²SCAN relaxation, 128 runs (180 atoms): 181 to 1,734 s each on 16 vCPUs (AMD EPYC, Intel Xeon).", "HSE06 single point, 4 runs (180 atoms): 1,315 to 2,470 s each on 16 vCPUs (Intel Xeon)."]}